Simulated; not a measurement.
{"fragment": "SiHOC(CF3)(CHC(CF3)(O))", "formula": "SiC5H2O2F6", "face": "Ir(211)", "about": "Part of a network of reactions for the thermal atomic layer deposition of Ir on itself. The slab was cut from the crystal at rev-vdW-DF2's lattice (a = 3.859 Å), and is 8.5 Å thick, with its lowest 50% of atoms held. It has (111) terraces three atoms wide, between (100) steps. In rev-vdW-DF2's tests of this slab with Cl, CO and an adatom, a finer k-mesh than the energies' moved an energy of adsorption by up to 0.008 eV (0.4%), a wider cell (where the site was the same) by 0.009 eV (0.5%), and more held layers by 0.02 eV (1.2%), where the percentages are of those energies' mean size.", "method": "Plane-wave PAW DFT. rev-vdW-DF2 made the structures and vibrations, from starts that learned potentials proposed, and r²SCAN+rVV10, optB88-vdW and RPBE are single points on those structures. optB88-vdW is close kin to rev-vdW-DF2, so their agreement shows little, and RPBE has no dispersion, so it binds large fragments too weakly. A star marks what is adsorbed. Each fragment is alone in its cell on a clean face, where a film that grows is crowded and rough. Energies are electronic, with no zero-point energy unless they say so. The slab is Ir120, with its lowest 60 atoms held, in a cell of 1.82 nm² by 27.5 Å, with a dipole correction. Its k-mesh is 2×2 shifted for structures and 2×2 shifted for energies, which are extrapolated from a Gaussian smearing of 0.2 eV. Each energy had a search for lower electronic states. rev-vdW-DF2's also tested for a magnet, and the other methods have spin only where it found one. Free molecules and solids were relaxed in rev-vdW-DF2 too, in cells and meshes of their own, and each method has one cutoff for them and the slab. Atoms count as bonded within 1.22 times the sum of their covalent radii plus 0.1 Å, and hollows of different stacking aren't told apart. Wavenumbers are with the slab held still, so by the reduced mass the stretch of a bond to one of its atoms is too low, by up to about half where that atom is much the lighter.", "search": "The learned potential PET-MAD relaxed 112 starts, which were made by docking it at random sites. It then tried 96 changes to the lowest. Another learned potential relaxed 144 more starts. DFT relaxed 4 of the proposed structures.", "known_errors": ["Against 9 binding energies of H, O and small molecules on Ru, Rh and Ir, derived from measurements, the mean absolute error was 0.33 eV (29% of the mean size) in rev-vdW-DF2, 0.49 (43%) in r²SCAN+rVV10, 0.33 (29%) in optB88-vdW and 0.29 (25%) in RPBE. In rev-vdW-DF2, all of them were too strong. RPBE's error is mostly that of NH₃ and two alkanes, which it binds too weakly or not at all. In rev-vdW-DF2, 7 differences between them of over 0.2 eV (0.61 on average) were 25% off, and 100% had the right sign. So rev-vdW-DF2 missed our pass mark (0.2 eV and 25%, with differences under 50% off and 85% right in sign). Trends between faces are barely tested. No measured case had a halogen, a precursor or a large ligand, or was on Mo or a compound.", "A random 75 early fragments were searched again, about three times as hard and from another seed. In rev-vdW-DF2 that found a state over 0.1 eV lower (3% of a mean formation energy) in 6 of them, by at most 0.8 eV. The larger ones among them had had about 50 to 65 starts on PET-MAD, where later ones have 112."], "first_starts_that_became_something_else_on_PET-MAD": {"SiOC(CF3)(CHC(CF3)(O))* + H*": 33, "cyclo[C(CF3)(CHC(CF3)(O))OSi]* + H*": 12, "hfac* + SiH*": 6, "cyclo[C(CF3)CHC(CF3)OSiHO]*": 5, "others": 10}, "formation_energy_eV": {"reaction": "2 H2O(g) + 5 CH4(g) + SiH4(g) + 6 HF(g) → SiHOC(CF3)(CHC(CF3)(O))* + 16 H2(g)", "rev-vdW-DF2": 5.33, "r²SCAN+rVV10": 5.31, "optB88-vdW": 5.24, "RPBE": 9.24, "range": "4.00 eV, 64% of their mean size (0.09 eV without RPBE)", "signs": "agree"}, "in_rev-vdW-DF2": {"bonded": "O to 1 Ir (×2); C to 1 Ir (×3); Si to 5 Ir", "bonds_to_the_slab_Å": {"O1–Ir(s)": [1.98], "C2–Ir(s)": [2.24], "C3–Ir(s)": [2.12], "C5–Ir(s)": [2.16], "O6–Ir(s)": [2.29], "Si7–Ir(s)": [2.45, 2.49, 2.55, 2.63, 2.96]}, "own_bonds_Å": {"O1–C2": 1.35, "C2–C3": 1.44, "C3–C5": 1.52, "C5–O6": 1.46, "O6–Si7": 1.8, "Si7–H8": 1.51, "C5–C9": 1.54, "C9–F10": 1.34, "C9–F11": 1.36, "C9–F12": 1.36, "C2–C13": 1.53, "C13–F14": 1.36, "C13–F15": 1.35, "C13–F16": 1.35}, "bader_charge_e": -0.19, "bader_charges_e": {"O1": -0.94, "C2": 0.55, "C3": -0.09, "C5": 0.35, "O6": -1.18, "Si7": 1.85, "C9": 1.75, "F10": -0.63, "F11": -0.65, "F12": -0.61, "C13": 1.77, "F14": -0.61, "F15": -0.63, "F16": -0.63}, "work_function_eV": {"clean": 5.53, "with_it": 5.77}, "d_band_centre_of_the_bonded_atoms_when_clean_eV": -2.08, "largest_move_of_a_slab_atom_Å": 0.14, "wavenumbers_cm-1": "45 49 52 53 64 84 123 146 187 194 203 225 239 252 287 294 317 382 393 451 461 474 511 517 524 547 581 611 657 675 693 726 798 825 888 906 976 1057 1062 1081 1111 1121 1182 1199 1255 1374 2003 3040", "poses_and_their_eV_above_it_on_the_structures_mesh": [["O to 1 Ir (×2); C to 1 Ir (×3); Si to 5 Ir", 0.0], ["O to 1 Ir; C to 1 Ir (×3); Si to 2 Ir", 0.17], ["O to 1 Ir; C to 1 Ir (×2); Si to 2 Ir", 0.22]], "structure_Å": "O1 0.00 0.00 1.98; C2 -0.25 1.32 2.06; C3 -1.55 1.92 1.88; H4 -1.73 2.83 2.46; C5 -2.83 1.25 1.41; O6 -3.73 2.39 1.30; Si7 -5.44 2.56 0.76; H8 -5.83 3.20 2.07; C9 -3.40 0.28 2.45; F10 -2.69 -0.86 2.52; F11 -4.70 -0.05 2.19; F12 -3.39 0.85 3.68; C13 0.77 2.03 2.95; F14 0.66 1.57 4.22; F15 0.58 3.37 2.99; F16 2.03 1.80 2.54; Ir(s) 0.02 -0.45 0.05; Ir(s) -0.53 2.28 0.06; Ir(s) -2.45 0.50 -0.59; Ir(s) -2.94 3.19 -0.70; Ir(s) -5.41 4.06 -1.23; Ir(s) -4.87 1.36 -1.42; Ir(s) -7.73 3.61 0.02; Ir(s) -7.12 0.93 0.02"}, "run_times": ["a search for a fragment's poses with the learned potential PET-MAD (136 atoms): 1,552 s on 16 vCPUs (AMD EPYC).", "relaxations with a learned potential, and not DFT (136 atoms): 40 s on one shared H100.", "rev-vdW-DF2 relaxation of a slab, 5 runs (120 to 136 atoms): 117 to 761 s each on 16 vCPUs (AMD EPYC, Intel Xeon).", "rev-vdW-DF2 single point on a slab, with a search for lower electronic states, 3 runs (120 to 136 atoms): 104 to 699 s each on 16 vCPUs (AMD EPYC).", "r²SCAN+rVV10 single point on a slab, with a search for lower electronic states, 2 runs (120 to 136 atoms): 311 to 439 s each on 16 vCPUs (AMD EPYC, Intel Xeon).", "optB88-vdW single point on a slab, with a search for lower electronic states, 2 runs (120 to 136 atoms): 108 to 120 s each on 16 vCPUs (AMD EPYC).", "RPBE single point on a slab, with a search for lower electronic states, 2 runs (120 to 136 atoms): 75 to 76 s each on 16 vCPUs (AMD EPYC).", "rev-vdW-DF2 force constants of an adsorbate by finite differences in the DFT code, 3 runs (136 atoms): 1,739 to 5,075 s each on 16 vCPUs (AMD EPYC, Intel Xeon)."]}